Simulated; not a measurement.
{"formula": "Ca5Cu2Sn", "space_group": "I4/mcm", "property": "optical response and colour of a metal", "method": {"name": "r²SCAN", "program": "dft", "known_error": "In our tests on 21 metals, its reflectance near 633 nm missed the measured one by 4 percentage points in the median, but by 19 to 28 in copper, TiN and AuAl₂, and in an earlier test by 38 in VN."}, "notes": ["The spectrum is that of independent particles, without local fields or spin–orbit coupling. The free electrons' damping isn't calculated, but taken as 0.1 eV. The transitions between bands are smeared by 0.1 eV, and their lifetimes, which would smooth peaks and dips, are left out.", "A reflectance is a flat surface's at normal incidence, and the colour is that of its mirror reflection in daylight. They and ε are means over polarisations. The film is free-standing and has that mean ε, and the sunlight is AM1.5G. The sphere is far smaller than the wavelength, and a value for a range is a mean over photon energy.", "r²SCAN puts the filled d bands of Cu too high, so any transitions from them begin too low, in a true metal by some tenths of an eV.", "The lowest plasmon is taken as the first energy at which ε₁ rises through zero with an ε₂ under 2, or under 5 if that zero is sharp. The strongest peak of energy loss can lie far higher. Over 8 eV ε₁ often grazes zero, so the plasmon can be many eV wide, and another zero could have counted. Its energy hasn't been tested against measurement."], "structure": {"cell": {"a": 7.818, "c": 14.903}, "sites": [["Ca", "4c", 0, 0, 0], ["Ca", "16l", 0.1771, 0.6771, 0.1393], ["Cu", "8h", 0.3929, 0.8929, 0], ["Sn", "4a", 0, 0, 0.25]], "relaxed_in": "r²SCAN", "starting_structure": "a calculated one from the Alexandria database"}, "values": {"unscreened_plasma_energy_of_free_electrons_eV": 1.84, "polarisation_of_plasmon_and_onset": "none, as they are those of the mean ε", "lowest_plasmon_eV": 10.56, "interband_onset_eV": null, "reflectance_percent": {"450 nm": 45, "550 nm": 55, "633 nm": 60, "650 nm": 59}, "permittivity_at_633_nm": {"ε1": -6.6, "ε2": 16}, "interband_ε2": {"0.5 eV": 70, "0.75 eV": 52, "1 eV": 22, "1.25 eV": 13, "1.5 eV": 14, "2 eV": 15, "3 eV": 6.6, "5 eV": 4.4}, "plasmonic_quality_−ε1/ε2_at_633_nm": 0.4, "colour_CIELAB": {"L*": 80, "a*": 1, "b*": 9, "C*": 9}, "sunlight_absorbed_by_an_opaque_piece_percent": 44, "daylight_through_a_10_nm_film_percent": 38, "width_of_hyperbolic_range_eV": 0.0, "absorption_of_a_small_sphere_in_water_um2_per_um3": {"400 to 700 nm": 31, "700 to 1350 nm": 8.2}, "mean_interband_ε2_from_800_to_2500_nm": 31}, "ground_state": {"method": "r²SCAN", "program": "dft", "energy_above_hull_meV_per_atom": 20, "magnetic_order": "none"}, "notes_on_the_results": {"notes": ["The free electrons' plasma energy is 1.84 eV (1.8 across c and 1.9 along c). The mean ε₁ first rises through zero at 0.14 eV, but with an ε₂ of 199 that is too damped to count as a plasmon. The lowest zero that is sharp, or has little loss, is the plasmon at 10.56 eV.", "Up to 8 eV, the mean ε₂ of the transitions between bands has local peaks of 20 at 1.8 eV and 4.5 at 5.0 eV. It is already over 1 at 0.3 eV, the lowest energy that is looked at, so no onset is given. A clear window, in which it stays under 1 just above the plasmon, is looked for only where the plasmon lies under 5 eV.", "At 633 nm, depending on the polarisation, it reflects 61% across c and 58% along c, a contrast of 3 points.", "Between 0.5 and 5 eV, a small sphere of it in water absorbs with its most prominent peak at 4.44 eV, where its cross-section for each volume is 89 μm² per μm³ and ε is −1.3 + 3.6i for the polarisation that absorbs most. The sphere's plasmon needs ε₁ near −3.5 and a small ε₂.", "From 1.26 eV to 1.45 eV, ε₁ is negative for one polarisation and positive for another, and that is the widest of several such stretches. But to count as hyperbolic it has to be larger in size than ε₂ in both, and no such range is 0.05 eV wide. Within that stretch it comes nearest at 1.37 eV, where ε is −2.9 + 12i across c and 2.7 + 12i along c."]}, "run_times": {"this_property": ["r²SCAN single point with independent-particle optics (16 atoms, 147 k-points, 277 bands, k·p interpolation between the k-points): 5.1 min on 4 vCPUs (Intel Xeon)."]}}